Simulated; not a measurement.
{"material": "amorphous Ta₀.₇Y₀.₃O₂.₂ on 4H-SiC", "family": "amorphous insulators on GaN and silicon carbide", "design": {"channel": "4H-SiC", "host": "Ta", "guest": "Y", "share": 0.3, "nitrogen": 0}, "what": "one periodic stack of amorphous Ta₀.₇Y₀.₃O₂.₂ and 4H-SiC(0001), with two interfaces", "formula": "Ta21Y9C120H24O78Si120", "method": "Quenched from the melt with the learned potential PET-MAD, and partly relaxed in r²SCAN with the channel's inner planes held. The barriers use this stack's line-up, HSE06 edges for the channel, and dielectric-dependent PBE0 edges for the vibrating glass. The channel is two mirrored halves, whose backs are capped with hydrogen and face each other across a gap.", "check_against_measurements": {"summary": "Barriers for holes were compared with 18 photoemission values from three groups, mostly of simple oxides on GaN. A change of insulator within one group's values was 0.63 eV off, against 1.03 eV for predicting no change, but among the metal oxides alone it was hardly better than predicting no change. Barriers for electrons failed the same check (1.6 eV off, no better than no change), and oxynitrides, the interface's own dipole and the other properties are unchecked.", "properties": {"barrier for holes": {"bar": "missed, with an error in a change of 0.63 eV, where 0.5 was allowed and predicting no change gives 1.03", "least_change_taken_as_resolved": "0.65 eV"}}, "failed": {"barrier for electrons": "an error in a change of 1.63 eV, against a bar of 0.50 and 1.60 for predicting no change"}}, "known_limit": "Against 12 measured cases on GaN and SiC, ten of this method's conduction edges were within about 0.8 eV, as often high as low. MgO's was about 3 eV too low, and that of an oxide of Al and Ti 1.5 eV too high. So a change in the barrier for electrons between insulators was no better than predicting none.", "caveats": ["By our own rule, a cell is partly crystallised if its cations' strongest Bragg peak is over half a perfect crystal's. Glassy ones have 0.15 to 0.4 of it, and some lie between.", "The hybrid's gaps of these glasses can miss those of real films by about 2 eV either way. Silica's is 9.9 eV against a measured 8.9 (Afanas'ev and Stesmans, 2000), and MgO's barriers on GaN are 2.3 eV for holes and 0.1 for electrons, against a measured 1.2 and 2.8 (Supardan and colleagues, 2019)."], "quench_ps": 13.8, "partly_crystallised": false, "strongest_bragg_peak_of_the_cations": 0.414, "barriers_ev": {"electrons": 0.256, "holes": 2.467}, "r2scan_gap_at_one_k_point_ev": 1.867, "largest_force_left_ev_angstrom": 0.064, "structure_from_learned_potential": {"lattice_angstrom": [[9.228, 5.328, 0.0], [-9.228, 5.328, 0.0], [0.0, 0.0, 46.089]], "sites_fractional": [["Si", 0.9961, 0.4995, 0.5955], ["Si", 0.1671, 0.8408, 0.5953], ["Si", 0.9969, 0.0011, 0.5866], ["Si", 0.164, 0.3353, 0.5938], ["Si", 0.3317, 0.6648, 0.5955], ["Si", 0.3334, 0.1688, 0.5947], ["Si", 0.4996, 0.5021, 0.5944], ["Si", 0.6631, 0.8337, 0.596], ["Si", 0.4949, 0.0003, 0.5962], ["Si", 0.6631, 0.3332, 0.5968], ["Si", 0.829, 0.6664, 0.5964], ["Si", 0.8245, 0.1679, 0.595], ["C", 0.165, 0.6697, 0.5823], ["C", 0.3313, 0.0021, 0.5807], ["C", 0.1649, 0.1685, 0.5806], ["C", 0.3314, 0.4995, 0.5806], ["C", 0.4973, 0.8335, 0.582], ["C", 0.4986, 0.3355, 0.5813], ["C", 0.6652, 0.6686, 0.5812], ["C", 0.8297, 0.0018, 0.5814], ["C", 0.6611, 0.1664, 0.5809], ["C", 0.8308, 0.501, 0.582], ["C", 0.9973, 0.8335, 0.5812], ["C", 0.996, 0.3326, 0.5812], ["Si", 0.1668, 0.6675, 0.5407], ["Si", 0.3338, 0.0003, 0.5402], ["Si", 0.1672, 0.1676, 0.5391], ["Si", 0.3333, 0.5004, 0.5399], ["Si", 0.4991, 0.8331, 0.5407], ["Si", 0.5006, 0.3338, 0.5404], ["Si", 0.6659, 0.6664, 0.5404], ["Si", 0.8318, 0.0002, 0.5394], ["Si", 0.6654, 0.1669, 0.5404], ["Si", 0.8323, 0.4997, 0.5408], ["Si", 0.9995, 0.8323, 0.5394], ["Si", 0.9989, 0.3336, 0.5402], ["C", 0.1667, 0.5, 0.5264], ["C", 0.3333, 0.8333, 0.5264], ["C", 0.1667, 1.0, 0.5264], ["C", 0.3333, 0.3333, 0.5264], ["C", 0.5, 0.6667, 0.5264], ["C", 0.5, 0.1667, 0.5264], ["C", 0.6667, 0.5, 0.5264], ["C", 0.8333, 0.8333, 0.5264], ["C", 0.6667, 1.0, 0.5264], ["C", 0.8333, 0.3333, 0.5264], ["C", 0.0, 0.6667, 0.5264], ["C", 0.0, 0.1667, 0.5264], ["Si", 0.1667, 0.5, 0.4853], ["Si", 0.3333, 0.8333, 0.4853], ["Si", 0.1667, 1.0, 0.4853], ["Si", 0.3333, 0.3333, 0.4853], ["Si", 0.5, 0.6667, 0.4853], ["Si", 0.5, 0.1667, 0.4853], ["Si", 0.6667, 0.5, 0.4853], ["Si", 0.8333, 0.8333, 0.4853], ["Si", 0.6667, 1.0, 0.4853], ["Si", 0.8333, 0.3333, 0.4853], ["Si", 0.0, 0.6667, 0.4853], ["Si", 0.0, 0.1667, 0.4853], ["C", 0.1667, 0.6667, 0.4716], ["C", 0.3333, 0.0, 0.4716], ["C", 0.1667, 0.1667, 0.4716], ["C", 0.3333, 0.5, 0.4716], ["C", 0.5, 0.8333, 0.4716], ["C", 0.5, 0.3333, 0.4716], ["C", 0.6667, 0.6667, 0.4716], ["C", 0.8333, 0.0, 0.4716], ["C", 0.6667, 0.1667, 0.4716], ["C", 0.8333, 0.5, 0.4716], ["C", 0.0, 0.8333, 0.4716], ["C", 0.0, 0.3333, 0.4716], ["Si", 0.1667, 0.6667, 0.4307], ["Si", 0.3333, 0.0, 0.4307], ["Si", 0.1667, 0.1667, 0.4307], ["Si", 0.3333, 0.5, 0.4307], ["Si", 0.5, 0.8333, 0.4307], ["Si", 0.5, 0.3333, 0.4307], ["Si", 0.6667, 0.6667, 0.4307], ["Si", 0.8333, 0.0, 0.4307], ["Si", 0.6667, 0.1667, 0.4307], ["Si", 0.8333, 0.5, 0.4307], ["Si", 0.0, 0.8333, 0.4307], ["Si", 0.0, 0.3333, 0.4307], ["C", 1.0, 0.5, 0.4172], ["C", 0.1667, 0.8333, 0.4172], ["C", 0.0, 0.0, 0.4172], ["C", 0.1667, 0.3333, 0.4172], ["C", 0.3333, 0.6667, 0.4172], ["C", 0.3333, 0.1667, 0.4172], ["C", 0.5, 0.5, 0.4172], ["C", 0.6667, 0.8333, 0.4172], ["C", 0.5, 1.0, 0.4172], ["C", 0.6667, 0.3333, 0.4172], ["C", 0.8333, 0.6667, 0.4172], ["C", 0.8333, 0.1667, 0.4172], ["Si", 1.0, 0.5, 0.3761], ["Si", 0.1667, 0.8333, 0.3761], ["Si", 0.0, 0.0, 0.3761], ["Si", 0.1667, 0.3333, 0.3761], ["Si", 0.3333, 0.6667, 0.3761], ["Si", 0.3333, 0.1667, 0.3761], ["Si", 0.5, 0.5, 0.3761], ["Si", 0.6667, 0.8333, 0.3761], ["Si", 0.5, 1.0, 0.3761], ["Si", 0.6667, 0.3333, 0.3761], ["Si", 0.8333, 0.6667, 0.3761], ["Si", 0.8333, 0.1667, 0.3761], ["C", 0.1667, 0.6667, 0.3624], ["C", 0.3333, 0.0, 0.3624], ["C", 0.1667, 0.1667, 0.3624], ["C", 0.3333, 0.5, 0.3624], ["C", 0.5, 0.8333, 0.3624], ["C", 0.5, 0.3333, 0.3624], ["C", 0.6667, 0.6667, 0.3624], ["C", 0.8333, 0.0, 0.3624], ["C", 0.6667, 0.1667, 0.3624], ["C", 0.8333, 0.5, 0.3624], ["C", 0.0, 0.8333, 0.3624], ["C", 0.0, 0.3333, 0.3624], ["H", 0.1667, 0.6667, 0.3392], ["H", 0.3333, 0.0, 0.3392], ["H", 0.1667, 0.1667, 0.3392], ["H", 0.3333, 0.5, 0.3392], ["H", 0.5, 0.8333, 0.3392], ["H", 0.5, 0.3333, 0.3392], ["H", 0.6667, 0.6667, 0.3392], ["H", 0.8333, 0.0, 0.3392], ["H", 0.6667, 0.1667, 0.3392], ["H", 0.8333, 0.5, 0.3392], ["H", 0.0, 0.8333, 0.3392], ["H", 0.0, 0.3333, 0.3392], ["Si", 0.9993, 0.5038, 0.0016], ["Si", 0.1676, 0.8388, 0.0012], ["Si", 0.0033, 0.0105, 0.9981], ["Si", 0.1671, 0.336, 0.0007], ["Si", 0.3282, 0.6654, 0.0], ["Si", 0.3381, 0.173, 0.9986], ["Si", 0.5029, 0.5034, 0.0006], ["Si", 0.6661, 0.8335, 0.9981], ["Si", 0.5026, 0.0008, 0.9991], ["Si", 0.6747, 0.3394, 0.9995], ["Si", 0.8333, 0.6728, 0.0002], ["Si", 0.8311, 0.1648, 0.0006], ["C", 0.1658, 0.6701, 0.0147], ["C", 0.3368, 0.004, 0.0127], ["C", 0.1699, 0.1704, 0.0136], ["C", 0.3338, 0.5021, 0.0136], ["C", 0.4991, 0.8326, 0.0126], ["C", 0.5053, 0.3368, 0.0133], ["C", 0.6674, 0.671, 0.014], ["C", 0.8325, 0.9995, 0.0132], ["C", 0.6667, 0.1683, 0.0135], ["C", 0.8349, 0.5065, 0.0143], ["C", 0.001, 0.8405, 0.0126], ["C", 0.9978, 0.3342, 0.0137], ["Si", 0.1666, 0.6673, 0.0551], ["Si", 0.3344, 0.001, 0.0542], ["Si", 0.1672, 0.167, 0.0543], ["Si", 0.3335, 0.5003, 0.0546], ["Si", 0.5001, 0.8331, 0.054], ["Si", 0.501, 0.3338, 0.0542], ["Si", 0.6668, 0.6678, 0.0546], ["Si", 0.8331, 0.9994, 0.0542], ["Si", 0.6663, 0.1668, 0.0545], ["Si", 0.8332, 0.5012, 0.0549], ["Si", 0.9999, 0.835, 0.0542], ["Si", 0.9994, 0.3331, 0.0547], ["C", 0.1667, 0.5, 0.0682], ["C", 0.3333, 0.8333, 0.0682], ["C", 0.1667, 1.0, 0.0682], ["C", 0.3333, 0.3333, 0.0682], ["C", 0.5, 0.6667, 0.0682], ["C", 0.5, 0.1667, 0.0682], ["C", 0.6667, 0.5, 0.0682], ["C", 0.8333, 0.8333, 0.0682], ["C", 0.6667, 1.0, 0.0682], ["C", 0.8333, 0.3333, 0.0682], ["C", 0.0, 0.6667, 0.0682], ["C", 0.0, 0.1667, 0.0682], ["Si", 0.1667, 0.5, 0.1093], ["Si", 0.3333, 0.8333, 0.1093], ["Si", 0.1667, 1.0, 0.1093], ["Si", 0.3333, 0.3333, 0.1093], ["Si", 0.5, 0.6667, 0.1093], ["Si", 0.5, 0.1667, 0.1093], ["Si", 0.6667, 0.5, 0.1093], ["Si", 0.8333, 0.8333, 0.1093], ["Si", 0.6667, 1.0, 0.1093], ["Si", 0.8333, 0.3333, 0.1093], ["Si", 0.0, 0.6667, 0.1093], ["Si", 0.0, 0.1667, 0.1093], ["C", 0.1667, 0.6667, 0.1229], ["C", 0.3333, 0.0, 0.1229], ["C", 0.1667, 0.1667, 0.1229], ["C", 0.3333, 0.5, 0.1229], ["C", 0.5, 0.8333, 0.1229], ["C", 0.5, 0.3333, 0.1229], ["C", 0.6667, 0.6667, 0.1229], ["C", 0.8333, 0.0, 0.1229], ["C", 0.6667, 0.1667, 0.1229], ["C", 0.8333, 0.5, 0.1229], ["C", 0.0, 0.8333, 0.1229], ["C", 0.0, 0.3333, 0.1229], ["Si", 0.1667, 0.6667, 0.1639], ["Si", 0.3333, 0.0, 0.1639], ["Si", 0.1667, 0.1667, 0.1639], ["Si", 0.3333, 0.5, 0.1639], ["Si", 0.5, 0.8333, 0.1639], ["Si", 0.5, 0.3333, 0.1639], ["Si", 0.6667, 0.6667, 0.1639], ["Si", 0.8333, 0.0, 0.1639], ["Si", 0.6667, 0.1667, 0.1639], ["Si", 0.8333, 0.5, 0.1639], ["Si", 0.0, 0.8333, 0.1639], ["Si", 0.0, 0.3333, 0.1639], ["C", 1.0, 0.5, 0.1774], ["C", 0.1667, 0.8333, 0.1774], ["C", 0.0, 0.0, 0.1774], ["C", 0.1667, 0.3333, 0.1774], ["C", 0.3333, 0.6667, 0.1774], ["C", 0.3333, 0.1667, 0.1774], ["C", 0.5, 0.5, 0.1774], ["C", 0.6667, 0.8333, 0.1774], ["C", 0.5, 1.0, 0.1774], ["C", 0.6667, 0.3333, 0.1774], ["C", 0.8333, 0.6667, 0.1774], ["C", 0.8333, 0.1667, 0.1774], ["Si", 1.0, 0.5, 0.2185], ["Si", 0.1667, 0.8333, 0.2185], ["Si", 0.0, 0.0, 0.2185], ["Si", 0.1667, 0.3333, 0.2185], ["Si", 0.3333, 0.6667, 0.2185], ["Si", 0.3333, 0.1667, 0.2185], ["Si", 0.5, 0.5, 0.2185], ["Si", 0.6667, 0.8333, 0.2185], ["Si", 0.5, 1.0, 0.2185], ["Si", 0.6667, 0.3333, 0.2185], ["Si", 0.8333, 0.6667, 0.2185], ["Si", 0.8333, 0.1667, 0.2185], ["C", 0.1667, 0.6667, 0.2322], ["C", 0.3333, 0.0, 0.2322], ["C", 0.1667, 0.1667, 0.2322], ["C", 0.3333, 0.5, 0.2322], ["C", 0.5, 0.8333, 0.2322], ["C", 0.5, 0.3333, 0.2322], ["C", 0.6667, 0.6667, 0.2322], ["C", 0.8333, 0.0, 0.2322], ["C", 0.6667, 0.1667, 0.2322], ["C", 0.8333, 0.5, 0.2322], ["C", 0.0, 0.8333, 0.2322], ["C", 0.0, 0.3333, 0.2322], ["H", 0.1667, 0.6667, 0.2554], ["H", 0.3333, 0.0, 0.2554], ["H", 0.1667, 0.1667, 0.2554], ["H", 0.3333, 0.5, 0.2554], ["H", 0.5, 0.8333, 0.2554], ["H", 0.5, 0.3333, 0.2554], ["H", 0.6667, 0.6667, 0.2554], ["H", 0.8333, 0.0, 0.2554], ["H", 0.6667, 0.1667, 0.2554], ["H", 0.8333, 0.5, 0.2554], ["H", 0.0, 0.8333, 0.2554], ["H", 0.0, 0.3333, 0.2554], ["O", 0.8223, 0.6808, 0.9646], ["O", 0.7378, 0.0573, 0.8555], ["O", 0.3989, 0.17, 0.8934], ["Ta", 0.2403, 0.3681, 0.7994], ["Y", 0.6231, 0.159, 0.6622], ["Y", 0.2413, 0.0385, 0.6656], ["O", 0.6688, 0.2704, 0.8386], ["O", 0.0917, 0.9482, 0.7855], ["Ta", 0.1468, 0.5224, 0.8446], ["Ta", 0.6697, 0.0325, 0.9347], ["Y", 0.1608, 0.6789, 0.6567], ["O", 0.4781, 0.4949, 0.7342], ["O", 0.2958, 0.6554, 0.9651], ["O", 0.7566, 0.7716, 0.9028], ["O", 0.498, 0.5132, 0.6306], ["O", 0.9676, 0.3424, 0.9246], ["O", 0.7576, 0.5656, 0.8314], ["O", 0.3231, 0.6429, 0.6308], ["O", 0.0247, 0.6054, 0.8438], ["Ta", 0.0129, 0.1109, 0.7197], ["Ta", 0.9596, 0.1989, 0.8342], ["O", 0.7527, 0.8072, 0.8404], ["O", 0.2735, 0.8575, 0.7904], ["Ta", 0.5886, 0.5832, 0.8393], ["Ta", 0.4169, 0.6955, 0.8962], ["Ta", 0.4113, 0.9605, 0.7177], ["O", 0.8109, 0.1641, 0.6302], ["O", 0.5134, 0.5127, 0.9656], ["O", 0.1596, 0.2977, 0.7312], ["O", 0.8236, 0.1476, 0.9649], ["O", 0.1757, 0.2386, 0.9125], ["O", 0.3073, 0.2493, 0.7763], ["Ta", 0.7853, 0.9274, 0.8748], ["Y", 0.4029, 0.3224, 0.9277], ["Ta", 0.1626, 0.6919, 0.9421], ["O", 0.1691, 0.3354, 0.6295], ["O", 0.7214, 0.7197, 0.773], ["O", 0.21, 0.364, 0.8413], ["Y", 0.9829, 0.3021, 0.6587], ["Ta", 0.6748, 0.6544, 0.9371], ["O", 0.525, 0.9985, 0.9636], ["O", 0.6645, 0.8284, 0.9619], ["O", 0.1656, 0.8362, 0.9651], ["O", 0.1621, 0.8532, 0.6308], ["O", 0.2915, 0.5416, 0.7736], ["O", 0.5488, 0.8772, 0.8001], ["O", 0.2757, 0.8577, 0.6889], ["O", 0.9443, 0.346, 0.8557], ["O", 0.9739, 0.0611, 0.8602], ["Y", 0.8797, 0.93, 0.7915], ["O", 0.0003, 0.5172, 0.9661], ["O", 0.0689, 0.1679, 0.8039], ["O", 0.8858, 0.0118, 0.749], ["O", 0.362, 0.0627, 0.7476], ["O", 0.3796, 0.7871, 0.7422], ["O", 0.9765, 0.6403, 0.6866], ["Ta", 0.608, 0.0621, 0.8205], ["O", 0.7938, 0.4377, 0.8891], ["O", 0.3083, 0.7805, 0.9142], ["O", 0.4379, 0.1414, 0.6931], ["O", 0.0093, 0.0409, 0.9632], ["O", 0.5038, 0.6767, 0.8619], ["O", 0.1811, 0.4928, 0.6786], ["O", 0.7135, 0.3528, 0.9649], ["Ta", 0.8393, 0.4114, 0.9305], ["O", 0.068, 0.399, 0.807], ["O", 0.0635, 0.5175, 0.732], ["O", 0.6562, 0.3257, 0.6314], ["Y", 0.3548, 0.2529, 0.7253], ["O", 0.7599, 0.4952, 0.7373], ["O", 0.8294, 0.3279, 0.689], ["O", 0.9268, 0.1139, 0.6857], ["O", 0.7515, 0.7349, 0.7074], ["O", 0.4698, 0.0184, 0.8508], ["Ta", 0.8278, 0.4562, 0.8512], ["O", 0.9933, 0.6121, 0.9196], ["O", 0.6877, 0.197, 0.9193], ["O", 0.511, 0.1162, 0.7952], ["O", 0.5198, 0.4091, 0.8602], ["O", 0.3184, 0.1692, 0.629], ["O", 0.3117, 0.3158, 0.6798], ["O", 0.3483, 0.1844, 0.964], ["Ta", 0.2878, 0.0579, 0.7885], ["O", 0.1572, 0.334, 0.9656], ["O", 0.6742, 0.8433, 0.6306], ["O", 0.4837, 0.0008, 0.6311], ["Ta", 0.4579, 0.1952, 0.8565], ["O", 0.4646, 0.5885, 0.9196], ["O", 0.6533, 0.4834, 0.9237], ["Ta", 0.6775, 0.618, 0.739], ["Ta", 0.3378, 0.4733, 0.658], ["O", 0.3089, 0.1327, 0.8288], ["O", 0.83, 0.6785, 0.631], ["Ta", 0.0277, 0.1977, 0.9365], ["O", 0.2996, 0.6639, 0.8233], ["O", 0.1405, 0.0464, 0.7091], ["O", 0.5877, 0.0137, 0.7038], ["O", 0.4564, 0.5024, 0.8098], ["O", 0.001, 0.4919, 0.6307], ["O", 0.8513, 0.0521, 0.9143], ["O", 0.4647, 0.6177, 0.6829], ["Ta", 0.3628, 0.7521, 0.7855], ["Ta", 0.9057, 0.4937, 0.7123], ["O", 0.2273, 0.5583, 0.8821], ["Y", 0.2828, 0.5434, 0.7244], ["Y", 0.6873, 0.703, 0.6603], ["O", 0.8087, 0.1189, 0.8055], ["O", 0.5882, 0.8932, 0.9021]]}, "structure_after_r2scan": {"lattice_angstrom": [[9.228, 5.328, 0.0], [-9.228, 5.328, 0.0], [0.0, 0.0, 46.089]], "sites_fractional": [["Si", 0.9966, 0.4966, 0.5956], ["Si", 0.1671, 0.8365, 0.5951], ["Si", 0.9978, 0.9996, 0.5866], ["Si", 0.1664, 0.334, 0.5933], ["Si", 0.3331, 0.6628, 0.5954], ["Si", 0.3319, 0.1667, 0.5942], ["Si", 0.5013, 0.5009, 0.5938], ["Si", 0.6642, 0.8331, 0.5958], ["Si", 0.4938, 0.9992, 0.5963], ["Si", 0.6637, 0.3311, 0.597], ["Si", 0.8299, 0.6654, 0.5963], ["Si", 0.8263, 0.1656, 0.5945], ["C", 0.1655, 0.6666, 0.5823], ["C", 0.3308, 0.0, 0.5807], ["C", 0.1649, 0.167, 0.58], ["C", 0.3332, 0.4986, 0.5804], ["C", 0.4977, 0.8331, 0.5822], ["C", 0.4994, 0.3336, 0.5814], ["C", 0.6663, 0.6679, 0.581], ["C", 0.8305, 0.0001, 0.581], ["C", 0.6616, 0.1646, 0.5812], ["C", 0.8314, 0.4993, 0.5823], ["C", 0.9982, 0.832, 0.5812], ["C", 0.9974, 0.331, 0.5811], ["Si", 0.1669, 0.6669, 0.5408], ["Si", 0.3337, 0.9998, 0.5402], ["Si", 0.1669, 0.1672, 0.5388], ["Si", 0.3335, 0.5003, 0.5398], ["Si", 0.4992, 0.833, 0.5408], ["Si", 0.5008, 0.3333, 0.5404], ["Si", 0.6662, 0.6663, 0.5403], ["Si", 0.8321, 0.9999, 0.5393], ["Si", 0.6654, 0.1666, 0.5405], ["Si", 0.8323, 0.4993, 0.541], ["Si", 0.9997, 0.8322, 0.5394], ["Si", 0.9992, 0.3333, 0.5402], ["C", 0.1667, 0.5, 0.5264], ["C", 0.3333, 0.8333, 0.5264], ["C", 0.1667, 1.0, 0.5264], ["C", 0.3333, 0.3333, 0.5264], ["C", 0.5, 0.6667, 0.5264], ["C", 0.5, 0.1667, 0.5264], ["C", 0.6667, 0.5, 0.5264], ["C", 0.8333, 0.8333, 0.5264], ["C", 0.6667, 1.0, 0.5264], ["C", 0.8333, 0.3333, 0.5264], ["C", 0.0, 0.6667, 0.5264], ["C", 0.0, 0.1667, 0.5264], ["Si", 0.1667, 0.5, 0.4853], ["Si", 0.3333, 0.8333, 0.4853], ["Si", 0.1667, 1.0, 0.4853], ["Si", 0.3333, 0.3333, 0.4853], ["Si", 0.5, 0.6667, 0.4853], ["Si", 0.5, 0.1667, 0.4853], ["Si", 0.6667, 0.5, 0.4853], ["Si", 0.8333, 0.8333, 0.4853], ["Si", 0.6667, 1.0, 0.4853], ["Si", 0.8333, 0.3333, 0.4853], ["Si", 0.0, 0.6667, 0.4853], ["Si", 0.0, 0.1667, 0.4853], ["C", 0.1667, 0.6667, 0.4716], ["C", 0.3333, 0.0, 0.4716], ["C", 0.1667, 0.1667, 0.4716], ["C", 0.3333, 0.5, 0.4716], ["C", 0.5, 0.8333, 0.4716], ["C", 0.5, 0.3333, 0.4716], ["C", 0.6667, 0.6667, 0.4716], ["C", 0.8333, 0.0, 0.4716], ["C", 0.6667, 0.1667, 0.4716], ["C", 0.8333, 0.5, 0.4716], ["C", 0.0, 0.8333, 0.4716], ["C", 0.0, 0.3333, 0.4716], ["Si", 0.1667, 0.6667, 0.4307], ["Si", 0.3333, 0.0, 0.4307], ["Si", 0.1667, 0.1667, 0.4307], ["Si", 0.3333, 0.5, 0.4307], ["Si", 0.5, 0.8333, 0.4307], ["Si", 0.5, 0.3333, 0.4307], ["Si", 0.6667, 0.6667, 0.4307], ["Si", 0.8333, 0.0, 0.4307], ["Si", 0.6667, 0.1667, 0.4307], ["Si", 0.8333, 0.5, 0.4307], ["Si", 0.0, 0.8333, 0.4307], ["Si", 0.0, 0.3333, 0.4307], ["C", 1.0, 0.5, 0.4172], ["C", 0.1667, 0.8333, 0.4172], ["C", 0.0, 0.0, 0.4172], ["C", 0.1667, 0.3333, 0.4172], ["C", 0.3333, 0.6667, 0.4172], ["C", 0.3333, 0.1667, 0.4172], ["C", 0.5, 0.5, 0.4172], ["C", 0.6667, 0.8333, 0.4172], ["C", 0.5, 1.0, 0.4172], ["C", 0.6667, 0.3333, 0.4172], ["C", 0.8333, 0.6667, 0.4172], ["C", 0.8333, 0.1667, 0.4172], ["Si", 1.0, 0.5, 0.3761], ["Si", 0.1667, 0.8333, 0.3761], ["Si", 0.0, 0.0, 0.3761], ["Si", 0.1667, 0.3333, 0.3761], ["Si", 0.3333, 0.6667, 0.3761], ["Si", 0.3333, 0.1667, 0.3761], ["Si", 0.5, 0.5, 0.3761], ["Si", 0.6667, 0.8333, 0.3761], ["Si", 0.5, 1.0, 0.3761], ["Si", 0.6667, 0.3333, 0.3761], ["Si", 0.8333, 0.6667, 0.3761], ["Si", 0.8333, 0.1667, 0.3761], ["C", 0.1667, 0.6667, 0.3624], ["C", 0.3333, 0.0, 0.3624], ["C", 0.1667, 0.1667, 0.3624], ["C", 0.3333, 0.5, 0.3624], ["C", 0.5, 0.8333, 0.3624], ["C", 0.5, 0.3333, 0.3624], ["C", 0.6667, 0.6667, 0.3624], ["C", 0.8333, 0.0, 0.3624], ["C", 0.6667, 0.1667, 0.3624], ["C", 0.8333, 0.5, 0.3624], ["C", 0.0, 0.8333, 0.3624], ["C", 0.0, 0.3333, 0.3624], ["H", 0.1667, 0.6667, 0.3392], ["H", 0.3333, 0.0, 0.3392], ["H", 0.1667, 0.1667, 0.3392], ["H", 0.3333, 0.5, 0.3392], ["H", 0.5, 0.8333, 0.3392], ["H", 0.5, 0.3333, 0.3392], ["H", 0.6667, 0.6667, 0.3392], ["H", 0.8333, 0.0, 0.3392], ["H", 0.6667, 0.1667, 0.3392], ["H", 0.8333, 0.5, 0.3392], ["H", 0.0, 0.8333, 0.3392], ["H", 0.0, 0.3333, 0.3392], ["Si", 0.0001, 0.5004, 0.0017], ["Si", 0.1681, 0.8356, 0.001], ["Si", 0.0039, 0.0067, 0.9987], ["Si", 0.1676, 0.3334, 0.0009], ["Si", 0.329, 0.6629, 0.0003], ["Si", 0.3382, 0.1694, 0.9988], ["Si", 0.5031, 0.4995, 0.0007], ["Si", 0.6666, 0.8308, 0.9983], ["Si", 0.5034, 0.9982, 0.9991], ["Si", 0.6754, 0.3361, 0.9994], ["Si", 0.8339, 0.6691, 0.0006], ["Si", 0.8323, 0.1621, 0.0007], ["C", 0.1662, 0.6677, 0.0146], ["C", 0.337, 0.0009, 0.0125], ["C", 0.1705, 0.1681, 0.0137], ["C", 0.3347, 0.4997, 0.0135], ["C", 0.4996, 0.8304, 0.0126], ["C", 0.5057, 0.3337, 0.0132], ["C", 0.6676, 0.668, 0.0139], ["C", 0.8332, 0.9971, 0.0133], ["C", 0.6675, 0.1658, 0.0133], ["C", 0.8356, 0.5034, 0.0142], ["C", 0.0017, 0.8373, 0.0126], ["C", 0.9986, 0.3318, 0.0137], ["Si", 0.1665, 0.667, 0.0551], ["Si", 0.3344, 0.0003, 0.0541], ["Si", 0.1674, 0.1667, 0.0544], ["Si", 0.3337, 0.4999, 0.0546], ["Si", 0.5, 0.8326, 0.0541], ["Si", 0.5012, 0.3332, 0.0542], ["Si", 0.6667, 0.6673, 0.0546], ["Si", 0.8331, 0.9989, 0.0543], ["Si", 0.6664, 0.1663, 0.0544], ["Si", 0.8332, 0.5006, 0.0548], ["Si", 0.0001, 0.8344, 0.0543], ["Si", 0.9993, 0.3326, 0.0547], ["C", 0.1667, 0.5, 0.0682], ["C", 0.3333, 0.8333, 0.0682], ["C", 0.1667, 1.0, 0.0682], ["C", 0.3333, 0.3333, 0.0682], ["C", 0.5, 0.6667, 0.0682], ["C", 0.5, 0.1667, 0.0682], ["C", 0.6667, 0.5, 0.0682], ["C", 0.8333, 0.8333, 0.0682], ["C", 0.6667, 1.0, 0.0682], ["C", 0.8333, 0.3333, 0.0682], ["C", 0.0, 0.6667, 0.0682], ["C", 0.0, 0.1667, 0.0682], ["Si", 0.1667, 0.5, 0.1093], ["Si", 0.3333, 0.8333, 0.1093], ["Si", 0.1667, 1.0, 0.1093], ["Si", 0.3333, 0.3333, 0.1093], ["Si", 0.5, 0.6667, 0.1093], ["Si", 0.5, 0.1667, 0.1093], ["Si", 0.6667, 0.5, 0.1093], ["Si", 0.8333, 0.8333, 0.1093], ["Si", 0.6667, 1.0, 0.1093], ["Si", 0.8333, 0.3333, 0.1093], ["Si", 0.0, 0.6667, 0.1093], ["Si", 0.0, 0.1667, 0.1093], ["C", 0.1667, 0.6667, 0.1229], ["C", 0.3333, 0.0, 0.1229], ["C", 0.1667, 0.1667, 0.1229], ["C", 0.3333, 0.5, 0.1229], ["C", 0.5, 0.8333, 0.1229], ["C", 0.5, 0.3333, 0.1229], ["C", 0.6667, 0.6667, 0.1229], ["C", 0.8333, 0.0, 0.1229], ["C", 0.6667, 0.1667, 0.1229], ["C", 0.8333, 0.5, 0.1229], ["C", 0.0, 0.8333, 0.1229], ["C", 0.0, 0.3333, 0.1229], ["Si", 0.1667, 0.6667, 0.1639], ["Si", 0.3333, 0.0, 0.1639], ["Si", 0.1667, 0.1667, 0.1639], ["Si", 0.3333, 0.5, 0.1639], ["Si", 0.5, 0.8333, 0.1639], ["Si", 0.5, 0.3333, 0.1639], ["Si", 0.6667, 0.6667, 0.1639], ["Si", 0.8333, 0.0, 0.1639], ["Si", 0.6667, 0.1667, 0.1639], ["Si", 0.8333, 0.5, 0.1639], ["Si", 0.0, 0.8333, 0.1639], ["Si", 0.0, 0.3333, 0.1639], ["C", 1.0, 0.5, 0.1774], ["C", 0.1667, 0.8333, 0.1774], ["C", 0.0, 0.0, 0.1774], ["C", 0.1667, 0.3333, 0.1774], ["C", 0.3333, 0.6667, 0.1774], ["C", 0.3333, 0.1667, 0.1774], ["C", 0.5, 0.5, 0.1774], ["C", 0.6667, 0.8333, 0.1774], ["C", 0.5, 1.0, 0.1774], ["C", 0.6667, 0.3333, 0.1774], ["C", 0.8333, 0.6667, 0.1774], ["C", 0.8333, 0.1667, 0.1774], ["Si", 1.0, 0.5, 0.2185], ["Si", 0.1667, 0.8333, 0.2185], ["Si", 0.0, 0.0, 0.2185], ["Si", 0.1667, 0.3333, 0.2185], ["Si", 0.3333, 0.6667, 0.2185], ["Si", 0.3333, 0.1667, 0.2185], ["Si", 0.5, 0.5, 0.2185], ["Si", 0.6667, 0.8333, 0.2185], ["Si", 0.5, 1.0, 0.2185], ["Si", 0.6667, 0.3333, 0.2185], ["Si", 0.8333, 0.6667, 0.2185], ["Si", 0.8333, 0.1667, 0.2185], ["C", 0.1667, 0.6667, 0.2322], ["C", 0.3333, 0.0, 0.2322], ["C", 0.1667, 0.1667, 0.2322], ["C", 0.3333, 0.5, 0.2322], ["C", 0.5, 0.8333, 0.2322], ["C", 0.5, 0.3333, 0.2322], ["C", 0.6667, 0.6667, 0.2322], ["C", 0.8333, 0.0, 0.2322], ["C", 0.6667, 0.1667, 0.2322], ["C", 0.8333, 0.5, 0.2322], ["C", 0.0, 0.8333, 0.2322], ["C", 0.0, 0.3333, 0.2322], ["H", 0.1667, 0.6667, 0.2554], ["H", 0.3333, 0.0, 0.2554], ["H", 0.1667, 0.1667, 0.2554], ["H", 0.3333, 0.5, 0.2554], ["H", 0.5, 0.8333, 0.2554], ["H", 0.5, 0.3333, 0.2554], ["H", 0.6667, 0.6667, 0.2554], ["H", 0.8333, 0.0, 0.2554], ["H", 0.6667, 0.1667, 0.2554], ["H", 0.8333, 0.5, 0.2554], ["H", 0.0, 0.8333, 0.2554], ["H", 0.0, 0.3333, 0.2554], ["O", 0.8231, 0.6738, 0.9648], ["O", 0.757, 0.0486, 0.8552], ["O", 0.4079, 0.1503, 0.893], ["Ta", 0.254, 0.3525, 0.7992], ["Y", 0.6388, 0.1538, 0.6614], ["Y", 0.2691, 0.0289, 0.6633], ["O", 0.6805, 0.2551, 0.8382], ["O", 0.1088, 0.9363, 0.783], ["Ta", 0.1567, 0.5074, 0.8435], ["Ta", 0.6723, 0.0218, 0.9354], ["Y", 0.1642, 0.6682, 0.6567], ["O", 0.4915, 0.4822, 0.7332], ["O", 0.2968, 0.6508, 0.9653], ["O", 0.7637, 0.7639, 0.9042], ["O", 0.5038, 0.512, 0.63], ["O", 0.9741, 0.3343, 0.9243], ["O", 0.7676, 0.5531, 0.832], ["O", 0.3268, 0.6397, 0.6306], ["O", 0.0336, 0.5888, 0.8423], ["Ta", 0.0303, 0.0949, 0.7171], ["Ta", 0.9748, 0.1818, 0.8351], ["O", 0.7575, 0.7901, 0.8428], ["O", 0.2911, 0.8446, 0.7897], ["Ta", 0.5959, 0.5655, 0.8405], ["Ta", 0.4219, 0.688, 0.896], ["Ta", 0.4307, 0.948, 0.7166], ["O", 0.8161, 0.1599, 0.6299], ["O", 0.5154, 0.5037, 0.9656], ["O", 0.1719, 0.2793, 0.7299], ["O", 0.8271, 0.1437, 0.9647], ["O", 0.181, 0.2254, 0.9133], ["O", 0.3222, 0.2351, 0.7756], ["Ta", 0.7977, 0.9164, 0.8762], ["Y", 0.4084, 0.3055, 0.9273], ["Ta", 0.1644, 0.6858, 0.9422], ["O", 0.1762, 0.3339, 0.6291], ["O", 0.7345, 0.7084, 0.7724], ["O", 0.2157, 0.3452, 0.8418], ["Y", 0.9918, 0.2939, 0.6582], ["Ta", 0.6748, 0.6429, 0.9379], ["O", 0.5271, 0.9945, 0.9634], ["O", 0.6657, 0.8256, 0.9619], ["O", 0.1666, 0.8308, 0.9647], ["O", 0.1638, 0.8422, 0.6307], ["O", 0.3079, 0.5259, 0.7729], ["O", 0.564, 0.8607, 0.7995], ["O", 0.2951, 0.8462, 0.6881], ["O", 0.9552, 0.3314, 0.8546], ["O", 0.988, 0.0458, 0.8615], ["Y", 0.8974, 0.9206, 0.7894], ["O", 0.003, 0.5095, 0.9659], ["O", 0.0841, 0.1502, 0.8046], ["O", 0.9049, 0.9955, 0.7467], ["O", 0.3794, 0.05, 0.7467], ["O", 0.3969, 0.7746, 0.7415], ["O", 0.9903, 0.6283, 0.6888], ["Ta", 0.6249, 0.0469, 0.8196], ["O", 0.8024, 0.4241, 0.8889], ["O", 0.3096, 0.7691, 0.9138], ["O", 0.4576, 0.1323, 0.6931], ["O", 0.0113, 0.0336, 0.9635], ["O", 0.5051, 0.6521, 0.8627], ["O", 0.1866, 0.4823, 0.6784], ["O", 0.7145, 0.3473, 0.9645], ["Ta", 0.846, 0.4014, 0.9309], ["O", 0.0839, 0.3833, 0.8057], ["O", 0.0764, 0.5005, 0.7335], ["O", 0.6582, 0.32, 0.6318], ["Y", 0.3712, 0.2409, 0.7244], ["O", 0.7721, 0.4842, 0.7373], ["O", 0.8413, 0.3165, 0.6894], ["O", 0.946, 0.1021, 0.683], ["O", 0.7616, 0.724, 0.7069], ["O", 0.4871, 1.0, 0.8501], ["Ta", 0.8377, 0.4417, 0.8509], ["O", 0.9932, 0.6037, 0.9198], ["O", 0.6926, 0.1868, 0.9193], ["O", 0.531, 0.1033, 0.7942], ["O", 0.5289, 0.3877, 0.8599], ["O", 0.3128, 0.1659, 0.6285], ["O", 0.3328, 0.3186, 0.68], ["O", 0.3484, 0.1766, 0.9641], ["Ta", 0.3045, 0.0433, 0.7872], ["O", 0.1575, 0.3295, 0.9657], ["O", 0.6758, 0.8442, 0.6305], ["O", 0.4782, 0.002, 0.6316], ["Ta", 0.4709, 0.1745, 0.8564], ["O", 0.4659, 0.5823, 0.9201], ["O", 0.6541, 0.476, 0.9224], ["Ta", 0.6902, 0.6069, 0.7384], ["Ta", 0.3461, 0.4681, 0.6575], ["O", 0.325, 0.1125, 0.8279], ["O", 0.8315, 0.6781, 0.631], ["Ta", 0.0333, 0.1889, 0.9372], ["O", 0.3106, 0.6485, 0.8222], ["O", 0.1606, 0.0347, 0.7063], ["O", 0.6048, 0.9994, 0.7017], ["O", 0.4642, 0.4836, 0.8106], ["O", 0.0031, 0.4849, 0.6308], ["O", 0.8566, 0.0449, 0.9148], ["O", 0.4702, 0.616, 0.6824], ["Ta", 0.3783, 0.7367, 0.7846], ["Ta", 0.9197, 0.4792, 0.7138], ["O", 0.2326, 0.5476, 0.8812], ["Y", 0.2943, 0.5277, 0.7238], ["Y", 0.6931, 0.7067, 0.6602], ["O", 0.8262, 0.1032, 0.8051], ["O", 0.5946, 0.8835, 0.9016]]}, "definitions": "The barrier for holes is the channel's valence edge less the insulator's, and that for electrons is the insulator's conduction edge less the channel's. By our own rule, the glass's valence edge passes over one filled level for every 20 anions, which in oxides usually puts it 0.2 to 0.7 eV under the highest, and with nitrogen can put it further. Its conduction edge passes over up to as many empty levels that are spread over fewer than ten atoms.", "run_times": ["r²SCAN and HSE06 on the channel's crystal (8 atoms): 8 s on 16 vCPUs (Intel Xeon).", "melt, quench and vibrations of the glass with PET-MAD, 6 runs (96 atoms): 1,650 to 1,811 s each on 4 vCPUs (AMD EPYC).", "r²SCAN relaxation of the glass in the DFT code, 6 runs (96 atoms): 253 to 549 s each on 16 vCPUs (AMD EPYC, Intel Xeon).", "levels of the glass in the DFT code, once with HSE06 and twice with dielectric-dependent PBE0, 6 runs (96 atoms): 205 to 773 s each on 16 vCPUs (AMD EPYC, Intel Xeon).", "melt and quench of the insulator on the channel with PET-MAD, 10 runs (276 atoms): 785 to 1,964 s each on 16 vCPUs (AMD EPYC, Intel Xeon).", "r²SCAN relaxation of the stack in the DFT code, 10 runs (372 atoms): 167 to 410 s each on 16 vCPUs (AMD EPYC, Intel Xeon)."]}